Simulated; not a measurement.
{"layers_of": "Pt", "formula": "Pt", "series": "Only the coverage changes.", "face": "Pt(111)", "about": "Part of a network of reactions for the thermal atomic layer deposition of Pt on itself. The slab was cut from the crystal at rev-vdW-DF2's lattice (a = 3.954 Å), and is 6.8 Å thick, with its lowest 50% of atoms held. In rev-vdW-DF2's tests of this slab with Cl, CO and an adatom, a finer k-mesh than the energies' moved an energy of adsorption by up to 0.02 eV (1.5%), a wider cell (where the site was the same) by 0.03 eV (1.7%), and more held layers by 0.04 eV (2.7%), where the percentages are of those energies' mean size.", "method": "Plane-wave PAW DFT in our DFT code. rev-vdW-DF2 made the structures and vibrations, from starts that learned potentials proposed, and r²SCAN+rVV10, optB88-vdW and RPBE are single points on those structures. optB88-vdW is close kin to rev-vdW-DF2, so their agreement shows little. RPBE has no dispersion, so it binds large fragments too weakly, to the slab and to each other. A star marks what is adsorbed. Energies are electronic, with no zero-point energy unless they say so. PET-MAD ran with D3 dispersion. The slab is Pt76, with its lowest 38 atoms held, in a cell of 1.29 nm² by 22.5 Å, with a dipole correction. Its k-mesh is 2×2 shifted for structures and 3×3 shifted for energies, which are extrapolated from a Gaussian smearing of 0.2 eV. Each energy had a search for lower electronic states. rev-vdW-DF2's also tested for a magnet, and the other methods have spin only where it found one. Each layer is the lowest that was found with every copy whole and touching the slab, and with no atom of the slab over about 1.8 Å from its site. It has to repeat with the cell, so an order that doesn't fit is missed. Copies may not come within bonding distance, of about 1.25 single bonds, except by metal, Si or B atoms, or as bare P. Nothing here tests a layer against breaking up, or against a compound of the film.", "known_errors": ["Against 9 binding energies of H, O and small molecules on Ru, Rh and Ir, derived from measurements, the mean absolute error was 0.33 eV (29% of the mean size) in rev-vdW-DF2, 0.49 (43%) in r²SCAN+rVV10, 0.33 (29%) in optB88-vdW and 0.29 (25%) in RPBE. In rev-vdW-DF2, all of them were too strong. RPBE's error is mostly that of NH₃ and two alkanes, which it binds too weakly or not at all. In rev-vdW-DF2, 7 differences between them of over 0.2 eV (0.61 on average) were 25% off, and 100% had the right sign. So rev-vdW-DF2 missed our pass mark (0.2 eV and 25%, with differences under 50% off and 85% right in sign). Trends between faces are barely tested. No measured case had a halogen, a precursor or a large ligand, or was on Mo or a compound.", "Against the 7 densest layers seen in vacuum on Ru and Rh, the mean absolute error was 0.10 of a layer (17% of the mean size) in rev-vdW-DF2, 0.14 (23%) in r²SCAN+rVV10, 0.10 (17%) in optB88-vdW and 0.08 (14%) in RPBE. Ours end where one more molecule binds by under 30 kT, partly at assumed temperatures, and Cl's and Br's were 56% and 31% too dense in rev-vdW-DF2, though slow sticking may limit the measured ones. Against 2 measured falls of binding with coverage on Ru, the mean absolute error was 0.18 eV (41% of the mean size) in rev-vdW-DF2, 0.15 (34%) in r²SCAN+rVV10, 0.18 (40%) in optB88-vdW and 0.07 (16%) in RPBE. So rev-vdW-DF2 met our pass mark (20% in the layers, and 0.2 eV and 50% in the falls). No measured case was of a large ligand, or on Mo or a compound.", "For 42 random fragments and faces, a search twice as long from another seed differed by 0.010 eV a copy on average over 216 counts (4% of their mean change with coverage), and 0.24 at worst, where no atom of the slab had moved by over 0.8 Å. Where one had, it was 0.037 eV a copy on average over 69 counts (11% of their mean change with coverage), and 0.23 at worst.", "In 54 random cases with no spin in the narrower cells, VASP's r²SCAN+rVV10 gave the changes in a copy's mean energy with coverage within 0.011 eV of this program's on average (2.4% of their mean size), and 0.05 eV at worst."], "search": "At each count the learned potential PET-MAD began 64 to 96 relaxations, of ordered and random arrangements and of changes to the lowest. Another learned potential also ranked the lowest, with short anneals. DFT relaxed up to 4 of each count, and a lower one may exist.", "reaction": "Pt(solid) → Pt*", "how_to_read": "A further copy's energy is the mean for those added since the row before. Structures have z from the clean slab's highest atom. Only the last listed copy vibrates, with everything else still, and it needn't be a typical one.", "clean_face_in_rev-vdW-DF2": {"sides_Å": [[12.19, 0.0], [-6.09, 10.55]], "repeats_of_its_smallest_cell": 19, "work_function_eV": 5.95, "highest_atoms_Å": "Pt -1.60 6.85 -2.30; Pt -1.92 9.63 -2.30; Pt 1.61 0.18 -2.30; Pt 1.29 2.96 -2.30; Pt 0.96 5.74 -2.30; Pt 0.64 8.51 -2.30; Pt 3.85 1.85 -2.30; Pt 3.53 4.63 -2.30; Pt 3.21 7.40 -2.30; Pt 2.89 10.18 -2.30; Pt 6.42 0.74 -2.30; Pt 6.10 3.52 -2.30; Pt 5.78 6.29 -2.30; Pt 5.45 9.07 -2.30; Pt 8.66 2.40 -2.30; Pt 8.34 5.18 -2.30; Pt -4.17 7.96 -2.30; Pt 11.23 1.29 -2.30; Pt -1.28 4.07 -2.30; Pt -3.20 6.67 0.00; Pt -3.52 9.45 0.00; Pt 0.01 0.00 0.00; Pt -0.31 2.78 0.00; Pt -0.63 5.56 0.00; Pt -0.96 8.34 0.00; Pt 2.25 1.67 0.00; Pt 1.93 4.45 0.00; Pt 1.61 7.23 0.00; Pt 1.29 10.01 0.00; Pt 4.82 0.56 0.00; Pt 4.50 3.34 0.00; Pt 4.18 6.12 0.00; Pt 3.86 8.89 0.00; Pt 7.06 2.23 0.00; Pt 6.74 5.01 0.00; Pt 6.42 7.78 0.00; Pt 9.63 1.12 0.00; Pt 9.31 3.89 0.00"}, "layers": [{"copies": 1, "per_nm²": 0.8, "each_further_copy_eV": {"rev-vdW-DF2": 1.16, "r²SCAN+rVV10": 1.14, "optB88-vdW": 1.11, "RPBE": 1.03, "range": "0.13 eV, 12% of their mean size (0.05 eV without RPBE)", "signs": "agree"}, "in_rev-vdW-DF2": {"copies_by_their_bonds": {"Pt to 3 Pt": 1}, "bonds_to_the_slab_Å": {"Pt–Pt": "2.56"}, "mean_bader_charge_e": -0.04, "work_function_eV": 5.64, "largest_move_of_a_slab_atom_Å": 0.15, "the_last_copy's_wavenumbers_cm-1": "82 83 138", "structure_Å": "Pt -5.13 9.26 1.87"}}, {"copies": 3, "per_nm²": 2.3, "each_further_copy_eV": {"rev-vdW-DF2": 0.65, "r²SCAN+rVV10": 0.65, "optB88-vdW": 0.61, "RPBE": 0.56, "range": "0.09 eV, 15% of their mean size (0.04 eV without RPBE)", "signs": "agree"}, "mean_of_all_copies_eV": {"rev-vdW-DF2": 0.82, "r²SCAN+rVV10": 0.81, "optB88-vdW": 0.78, "RPBE": 0.71}, "in_rev-vdW-DF2": {"copies_by_their_bonds": {"Pt to 3 Pt": 3}, "bonds_to_the_slab_Å": {"Pt–Pt": "2.56 to 2.71"}, "to_the_nearest_other_copy_Å": "2.57", "contacts_of_bonding_length_between_copies": {"Pt–Pt": 2}, "mean_bader_charge_e": -0.04, "work_function_eV": 5.47, "largest_move_of_a_slab_atom_Å": 0.18, "the_last_copy's_wavenumbers_cm-1": "82 127 145", "structure_Å": "Pt 3.05 2.96 1.99; Pt 7.77 0.92 1.98; Pt 5.42 1.95 1.94"}}, {"copies": 6, "per_nm²": 4.7, "each_further_copy_eV": {"rev-vdW-DF2": 0.42, "r²SCAN+rVV10": 0.42, "optB88-vdW": 0.42, "RPBE": 0.4, "range": "0.02 eV, 5% of their mean size (0.00 eV without RPBE)", "signs": "agree"}, "mean_of_all_copies_eV": {"rev-vdW-DF2": 0.62, "r²SCAN+rVV10": 0.62, "optB88-vdW": 0.6, "RPBE": 0.56}, "in_rev-vdW-DF2": {"copies_by_their_bonds": {"Pt to 3 Pt": 6}, "bonds_to_the_slab_Å": {"Pt–Pt": "2.62 to 2.74"}, "to_the_nearest_other_copy_Å": "2.62", "contacts_of_bonding_length_between_copies": {"Pt–Pt": 9}, "mean_bader_charge_e": -0.03, "work_function_eV": 5.49, "largest_move_of_a_slab_atom_Å": 0.18, "the_last_copy's_wavenumbers_cm-1": "99 115 124", "structure_Å": "Pt 3.01 2.98 2.02; Pt 7.81 0.90 2.02; Pt 5.44 2.01 2.07; Pt -0.34 9.84 2.07; Pt 3.24 0.37 2.07; Pt -2.49 8.33 2.02"}}, {"copies": 9, "per_nm²": 7.0, "each_further_copy_eV": {"rev-vdW-DF2": 0.12, "r²SCAN+rVV10": 0.15, "optB88-vdW": 0.1, "RPBE": 0.11, "range": "0.05 eV, 42% of their mean size (0.05 eV without RPBE)", "signs": "agree"}, "mean_of_all_copies_eV": {"rev-vdW-DF2": 0.45, "r²SCAN+rVV10": 0.46, "optB88-vdW": 0.44, "RPBE": 0.41}, "in_rev-vdW-DF2": {"copies_by_their_bonds": {"Pt to 3 Pt": 9}, "bonds_to_the_slab_Å": {"Pt–Pt": "2.60 to 2.93"}, "to_the_nearest_other_copy_Å": "2.64 to 2.72", "contacts_of_bonding_length_between_copies": {"Pt–Pt": 17}, "mean_bader_charge_e": -0.04, "work_function_eV": 5.6, "largest_move_of_a_slab_atom_Å": 0.19, "the_last_copy's_wavenumbers_cm-1": "73 97 119", "structure_Å": "Pt 0.82 1.49 2.07; Pt 5.63 -0.65 2.08; Pt 3.22 0.43 2.23; Pt 1.03 -1.19 2.11; Pt -2.64 8.26 2.10; Pt 5.43 2.02 2.10; Pt -4.94 6.66 2.07; Pt 2.99 3.14 2.09; Pt 5.27 4.74 2.08"}}, {"copies": 12, "per_nm²": 9.3, "each_further_copy_eV": {"rev-vdW-DF2": -0.1, "r²SCAN+rVV10": -0.08, "optB88-vdW": -0.1, "RPBE": -0.08, "range": "0.02 eV, of values near zero (0.02 eV without RPBE)", "signs": "agree"}, "mean_of_all_copies_eV": {"rev-vdW-DF2": 0.32, "r²SCAN+rVV10": 0.33, "optB88-vdW": 0.3, "RPBE": 0.29}, "in_rev-vdW-DF2": {"copies_by_their_bonds": {"Pt to 3 Pt": 12}, "bonds_to_the_slab_Å": {"Pt–Pt": "2.69 to 2.81"}, "to_the_nearest_other_copy_Å": "2.67 to 2.73", "contacts_of_bonding_length_between_copies": {"Pt–Pt": 27}, "mean_bader_charge_e": -0.04, "work_function_eV": 5.71, "largest_move_of_a_slab_atom_Å": 0.19, "the_last_copy's_wavenumbers_cm-1": "82 102 118", "structure_Å": "Pt 5.05 4.76 2.14; Pt 2.86 3.14 2.14; Pt 0.73 1.44 2.14; Pt 4.48 10.39 2.17; Pt -0.32 9.91 2.15; Pt 2.23 8.68 2.17; Pt 2.67 5.99 2.13; Pt -5.24 9.32 2.13; Pt 8.02 0.80 2.14; Pt 5.45 2.07 2.15; Pt 3.23 0.35 2.15; Pt 4.84 7.59 2.17"}}, {"copies": 15, "per_nm²": 11.7, "each_further_copy_eV": {"rev-vdW-DF2": -0.26, "r²SCAN+rVV10": -0.28, "optB88-vdW": -0.24, "RPBE": -0.21, "range": "0.07 eV, 28% of their mean size (0.04 eV without RPBE)", "signs": "agree"}, "mean_of_all_copies_eV": {"rev-vdW-DF2": 0.2, "r²SCAN+rVV10": 0.21, "optB88-vdW": 0.19, "RPBE": 0.19}, "in_rev-vdW-DF2": {"copies_by_their_bonds": {"Pt to 3 Pt": 15}, "bonds_to_the_slab_Å": {"Pt–Pt": "2.67 to 2.88"}, "to_the_nearest_other_copy_Å": "2.66 to 2.76", "contacts_of_bonding_length_between_copies": {"Pt–Pt": 38}, "mean_bader_charge_e": -0.04, "work_function_eV": 5.78, "largest_move_of_a_slab_atom_Å": 0.21, "the_last_copy's_wavenumbers_cm-1": "93 100 104", "structure_Å": "Pt -2.50 8.26 2.16; Pt 0.49 4.27 2.17; Pt 7.95 0.79 2.18; Pt 4.82 7.57 2.19; Pt 3.21 0.38 2.23; Pt 2.92 3.09 2.23; Pt 5.42 2.03 2.20; Pt 0.66 1.50 2.18; Pt 4.52 10.31 2.19; Pt -5.10 9.31 2.18; Pt 5.01 4.81 2.16; Pt 2.58 5.99 2.23; Pt -0.31 9.81 2.25; Pt 2.27 8.70 2.24; Pt 0.05 7.06 2.19"}}, {"copies": 19, "per_nm²": 14.8, "each_further_copy_eV": {"rev-vdW-DF2": -0.61, "r²SCAN+rVV10": -0.62, "optB88-vdW": -0.58, "RPBE": -0.54, "range": "0.08 eV, 14% of their mean size (0.04 eV without RPBE)", "signs": "agree"}, "mean_of_all_copies_eV": {"rev-vdW-DF2": 0.03, "r²SCAN+rVV10": 0.03, "optB88-vdW": 0.03, "RPBE": 0.03}, "in_rev-vdW-DF2": {"copies_by_their_bonds": {"Pt to 3 Pt": 19}, "bonds_to_the_slab_Å": {"Pt–Pt": "2.80 to 2.83"}, "to_the_nearest_other_copy_Å": "2.79 to 2.80", "contacts_of_bonding_length_between_copies": {"Pt–Pt": 57}, "mean_bader_charge_e": -0.05, "work_function_eV": 5.93, "largest_move_of_a_slab_atom_Å": 0.03, "the_last_copy's_wavenumbers_cm-1": "93 100 101", "structure_Å": "Pt 0.33 4.29 2.27; Pt 5.14 4.84 2.27; Pt 0.65 1.51 2.27; Pt 2.58 5.95 2.27; Pt -5.12 9.29 2.27; Pt -0.31 9.84 2.27; Pt 7.71 3.73 2.27; Pt 10.28 2.62 2.27; Pt 0.01 7.06 2.27; Pt 4.82 7.62 2.27; Pt -2.55 8.17 2.27; Pt 2.26 8.73 2.27; Pt 7.39 6.51 2.27; Pt 4.50 10.40 2.27; Pt -2.23 5.40 2.27; Pt 8.03 0.95 2.27; Pt 2.90 3.18 2.27; Pt 5.46 2.06 2.27; Pt 3.22 0.40 2.27"}}, {"copies": 20, "per_nm²": 15.5, "each_further_copy_eV": {"rev-vdW-DF2": 1.19, "r²SCAN+rVV10": 0.52, "optB88-vdW": 1.02, "RPBE": 1.2, "range": "0.68 eV, 69% of their mean size (0.67 eV without RPBE)", "signs": "agree"}, "mean_of_all_copies_eV": {"rev-vdW-DF2": 0.09, "r²SCAN+rVV10": 0.05, "optB88-vdW": 0.08, "RPBE": 0.09}, "in_rev-vdW-DF2": {"copies_by_their_bonds": {"Pt to 1 Pt": 9, "Pt to 2 Pt": 6, "Pt to 3 Pt": 5}, "bonds_to_the_slab_Å": {"Pt–Pt": "2.59 to 3.09"}, "to_the_nearest_other_copy_Å": "2.61 to 2.67", "contacts_of_bonding_length_between_copies": {"Pt–Pt": 57}, "mean_bader_charge_e": -0.04, "work_function_eV": 5.74, "largest_move_of_a_slab_atom_Å": 0.13, "the_last_copy_is_bonded": "Pt to 1 Pt", "the_last_copy's_wavenumbers_cm-1": "88 139 148", "structure_Å": "Pt -7.65 8.62 2.54; Pt 4.48 1.65 2.35; Pt 1.91 2.12 2.52; Pt -0.72 2.60 2.58; Pt 5.38 6.09 2.35; Pt -2.45 0.57 2.56; Pt 5.38 -0.90 2.33; Pt 7.14 1.07 2.41; Pt -4.19 5.60 2.39; Pt 2.76 -0.40 2.53; Pt -2.46 7.64 2.35; Pt 6.23 3.60 2.29; Pt -3.33 3.08 2.52; Pt -1.59 5.10 2.44; Pt 0.16 0.09 2.58; Pt 1.93 9.09 2.40; Pt 2.80 6.54 2.29; Pt 1.04 4.58 2.46; Pt 0.16 7.10 2.26; Pt -5.06 8.12 2.54"}}, {"copies": 21, "per_nm²": 16.3, "each_further_copy_eV": {"rev-vdW-DF2": -1.35, "r²SCAN+rVV10": -1.53, "optB88-vdW": -1.24, "RPBE": -1.19, "range": "0.34 eV, 26% of their mean size (0.29 eV without RPBE)", "signs": "agree"}, "mean_of_all_copies_eV": {"rev-vdW-DF2": 0.02, "r²SCAN+rVV10": -0.02, "optB88-vdW": 0.02, "RPBE": 0.03}, "in_rev-vdW-DF2": {"copies_by_their_bonds": {"Pt to 2 Pt": 11, "Pt to 1 Pt": 8, "Pt to 3 Pt": 2}, "bonds_to_the_slab_Å": {"Pt–Pt": "2.60 to 3.07"}, "to_the_nearest_other_copy_Å": "2.65 to 2.67", "contacts_of_bonding_length_between_copies": {"Pt–Pt": 63}, "mean_bader_charge_e": -0.04, "work_function_eV": 5.76, "largest_move_of_a_slab_atom_Å": 0.04, "the_last_copy_is_bonded": "Pt to 1 Pt", "the_last_copy's_wavenumbers_cm-1": "92 142 142", "structure_Å": "Pt 4.74 5.93 2.56; Pt -2.23 6.94 2.47; Pt 5.61 8.45 2.46; Pt -3.97 8.95 2.56; Pt 8.22 1.91 2.44; Pt -0.49 4.92 2.55; Pt -1.36 9.46 2.42; Pt 3.86 3.42 2.55; Pt 2.99 7.94 2.42; Pt -5.71 10.96 2.56; Pt 2.13 5.44 2.45; Pt 10.82 2.42 2.42; Pt 0.37 7.44 2.39; Pt 5.61 1.42 2.42; Pt 3.87 10.45 2.41; Pt 1.25 9.95 2.56; Pt 1.25 2.92 2.32; Pt 7.35 6.44 2.28; Pt 6.47 3.93 2.45; Pt 3.00 0.90 2.42; Pt 9.09 4.43 2.55"}}], "denser_layers": "With 22 copies PET-MAD's relaxations left no such layer: a copy rose out of contact with the slab (61 starts); one of the slab's atoms left its site (3 starts). DFT didn't try that count. So the last row is where the search ended, and a real layer may saturate before or after it.", "unevenness": "In rev-vdW-DF2 these counts lie above patches of a thinner and a denser layer: 3 (2.40 eV a cell), 6 (3.60 eV a cell), 9 (3.91 eV a cell), 12 (3.57 eV a cell), 15 (2.73 eV a cell), 20 (1.37 eV a cell). Either the copies gather into islands, or the cell or the search missed a lower arrangement.", "lower_structures": ["In rev-vdW-DF2, with 20 in the cell, a start in which one of the slab's atoms left its site ended 0.60 eV a cell lower, so that layer is at best metastable."], "whether_the_methods_agree_on_further_copies": {"margin_eV": 0.05, "on_each_member's_sign": {"agree": 9, "disagree": 0}, "on_each_pair's_order": {"agree": 34, "disagree": 2}}, "run_times": ["a search for a fragment's layers with the learned potential PET-MAD (98 atoms): 1,683 s on 16 vCPUs (AMD EPYC).", "anneals by molecular dynamics, and relaxations with a learned potential, and not DFT, 9 runs (77 to 97 atoms): 23 to 133 s each on one shared H100.", "relaxations with a learned potential, and not DFT, 9 runs (77 to 97 atoms): 1 s each on one shared H100.", "rev-vdW-DF2 relaxation of a slab in our DFT code, 28 runs (76 to 97 atoms): 85 to 721 s each on 16 vCPUs (AMD EPYC, Intel Xeon).", "rev-vdW-DF2 single point on a slab in our DFT code, with a search for lower electronic states, 11 runs (76 to 97 atoms): 46 to 1,029 s each on 16 vCPUs (AMD EPYC, Intel Xeon).", "r²SCAN+rVV10 single point on a slab in our DFT code, with a search for lower electronic states, 10 runs (76 to 97 atoms): 173 to 936 s each on 16 vCPUs (AMD EPYC, Intel Xeon).", "optB88-vdW single point on a slab in our DFT code, with a search for lower electronic states, 10 runs (76 to 97 atoms): 66 to 296 s each on 16 vCPUs (AMD EPYC, Intel Xeon).", "RPBE single point on a slab in our DFT code, with a search for lower electronic states, 10 runs (76 to 97 atoms): 39 to 204 s each on 16 vCPUs (AMD EPYC, Intel Xeon).", "rev-vdW-DF2 force constants of an adsorbate by finite differences in our DFT code, 9 runs (77 to 97 atoms): 126 to 461 s each on 16 vCPUs (AMD EPYC, Intel Xeon)."]}